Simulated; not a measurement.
{"formula": "Cs6Au3I2Br", "space_group": "C2/m", "property": "electric field gradients and quadrupole couplings", "method": {"name": "r²SCAN+rVV10", "program": "dft", "known_error": "These runs use's own PAW data, which differ from the ground state's."}, "notes": ["The gradients are for atoms at rest. Vzz is the tensor's principal value of largest size. A coupling is the size of eQVzz/h, for the isotope's tabulated quadrupole moment Q (Stone, IAEA, INDC(NDS)-0833, 2021). A site's number counts its element's sites in the structure's order.", "Spin–orbit coupling is left out, which can move the gradients at and beside Au and I. In our tests it moved some heavy elements' by next to nothing, and Bi's in Bi₂Se₃ by over half.", "The remaining notes are on the crystal's structure and ground state.", "In our tests on compounds of Rh, Ir, Pd, Pt or Au with oxygen or a halogen, the gap in r²SCAN+rVV10 was typically 30 to 50% narrower than HSE06's, which may itself be too wide."], "structure": {"cell": {"a": 8.98, "b": 15.541, "c": 9, "beta": 109.43}, "sites": [["Cs", "4i", 0.2677, 0, 0.7638], ["Cs", "8j", 0.2476, 0.3394, 0.7619], ["Au", "2a", 0, 0, 0], ["Au", "4g", 0, 0.3284, 0], ["I", "4h", 0, 0.1658, 0.5], ["Br", "2d", 0, 0.5, 0.5]], "relaxed_in": "r²SCAN+rVV10", "starting_structure": "a calculated one from the Alexandria database"}, "values": {"sites": {"Cs1": {"Vzz_1e21_V_per_m2": -0.86, "asymmetry": 0.55, "isotope": "133Cs", "quadrupole_coupling_size_MHz": 0.072, "highest_NQR_line_MHz": 0.015}, "Cs2": {"Vzz_1e21_V_per_m2": 0.78, "asymmetry": 0.53, "isotope": "133Cs", "quadrupole_coupling_size_MHz": 0.065, "highest_NQR_line_MHz": 0.013}, "Au1": {"Vzz_1e21_V_per_m2": 1.17, "asymmetry": 0.66, "Vzz_axis": "at 54° to its shortest bond (to Cs)", "isotope": "197Au", "quadrupole_coupling_size_MHz": 15.5, "highest_NQR_line_MHz": 8.3}, "Au2": {"Vzz_1e21_V_per_m2": -0.8, "asymmetry": 0.66, "Vzz_axis": "at 73° to its shortest bond (to Cs)", "isotope": "197Au", "quadrupole_coupling_size_MHz": 10.6, "highest_NQR_line_MHz": 5.65}, "I": {"Vzz_1e21_V_per_m2": 0.99, "asymmetry": 0.01, "isotope": "127I", "quadrupole_coupling_size_MHz": 16.5, "highest_NQR_line_MHz": 4.96}, "Br": {"Vzz_1e21_V_per_m2": 1.11, "asymmetry": 0.08, "isotope": "79Br", "quadrupole_coupling_size_MHz": 8.29, "highest_NQR_line_MHz": 4.15}}}, "ground_state": {"method": "r²SCAN+rVV10", "program": "dft", "energy_above_hull_meV_per_atom": 82, "magnetic_order": "none"}, "notes_on_the_results": {"notes": ["By Löwdin's projections in the DFT code, Au1's d orbitals hold 9.84 electrons, and dxy + dx²−y² − (dxz + dyz)/2 − dz² is 0.00, with z along the axis of Vzz; Au2's d orbitals hold 9.84 electrons, and dxy + dx²−y² − (dxz + dyz)/2 − dz² is 0.00, with z along the axis of Vzz. These counts move charge from anions to cations, so they compare only between sites with like neighbours, and to about 0.03 electron. A positive imbalance makes Vzz more positive, but uneven p orbitals, which aren't counted, often outweigh it.", "The gradient at Au1 and Au2 is less sure than the known error says. Those of linear gold(I) were 11 to 38% too small, and those of square-planar gold(III) up to 1.9 mm/s off, most of all where the measured one is near zero."]}, "run_times": {"this_property": ["r²SCAN+rVV10 single point with electric field gradients (12 atoms, 84 k-points): 59 s on 4 vCPUs (Intel Xeon).", "r²SCAN+rVV10 single point (12 atoms, 84 k-points): 16 s on 16 vCPUs (AMD EPYC).", "Together these used 8.2 vCPU-minutes."]}}